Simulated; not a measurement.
{"material": "amorphous Al₅₇Si₂₃Y₂₀ oxide", "family": "amorphous high-κ oxides", "design": {"base": "Al", "second": "Y", "second_percent": 20, "third": "Si", "third_percent": 23, "fourth": null, "fourth_percent": 0, "nitrogen": 0}, "nominal_atomic_percent": {"Al": 21.8, "O": 61.76, "Si": 8.8, "Y": 7.65}, "method": "One cell of this glass, which learned potentials quenched from the melt and DFT then relaxed. One cell's values scatter about the glass's. Springs kept the hot anions from pairing. So fast a quench leaves more disorder than a real glass has, and the composition may really crystallise or unmix. VASP then calculated the cells in r²SCAN+rVV10 at one k-point, without spin. A cell counts as relaxed if no force is over 0.15 eV/Å. A learned potential proposes how the ions follow a strain or a field, and directions in which it slides are pinned. That can leave one cell's modulus a fifth too high. The moduli are Voigt's averages, an upper bound. Neighbours are counted within 1.32 times the cation's usual distance to its three nearest anions, and their means are over the cations. The mean bond length averages each kind of bond's median. The formation energy is from the elements' crystals and molecules, whose runs had their own cutoff and k-meshes, with no correction. The electrons' responses are plain r²SCAN's. The spectrum is of independent electrons on a finer mesh, with the empty bands raised by HSE06's shift. Tauc's line is fitted where α is 30,000 to 200,000 per cm, and no gap is given where it ends well below the cells' lowest transitions. The index is at 633 nm, from ε∞ in a finite field, with that spectrum's dispersion.", "check_against_measurements": {"summary": "Against measurements on dense films and bulk glasses of oxides and oxynitrides, this method's mean error, and its root-mean-square error in a change, were: density 1% low and 5% (45 cases); Young's modulus 18% low and 21% (29 cases); index 1% high and 3% (34 cases); dielectric constant κ 3% low and 37% (76 cases); Tauc gap 13% low and 23% (31 cases, and 1 with no value). Over amorphous materials of all sorts, they were 1% high and 2% for 50 bond lengths, and 1% high and 13% for 53 coordination numbers. No formation energy or thermal conductivity was compared.", "properties": {"density": {"bar": "met", "least_change_taken_as_resolved": "12%"}, "Young's modulus": {"bar": "missed, with an error in a change of 21% (23% among films), against a bar of 11% and 64% for predicting no change", "least_change_taken_as_resolved": "26%"}, "refractive index": {"bar": "missed, with an error in a change of 4.1% among films, against a bar of 3.5% and 19% for predicting no change", "least_change_taken_as_resolved": "7%"}, "dielectric constant κ": {"bar": "missed, with an error in a change of 37% (45% among films), against a bar of 15% and 90% for predicting no change", "least_change_taken_as_resolved": "57%"}, "Tauc gap": {"bar": "missed, with an error in a change of 23%, against a bar of 9% and 39% for predicting no change", "least_change_taken_as_resolved": "26%"}, "mean bond length": {"bar": "missed, with an error in a change of 2.7% among films, against a bar of 2% and 22% for predicting no change", "least_change_taken_as_resolved": "4%"}, "mean coordination number": {"bar": "missed, with an error in a change of 13% (15% among films), against a bar of 10% and 69% for predicting no change", "least_change_taken_as_resolved": "17%"}}}, "atoms_in_the_cell": {"Al": 22, "O": 63, "Si": 9, "Y": 8}, "density_g_per_cm3": 3.4, "youngs_modulus_gpa": 120.52, "mean_coordination": 4.769, "mean_bond_length_angstrom": 1.921, "formation_energy_ev_per_atom": -3.284, "static_dielectric_constant": 8.679, "refractive_index": 1.691, "tauc_gap_ev": 5.952, "bulk_modulus_gpa": 87.626, "shear_modulus_gpa": 47.42, "electronic_dielectric_constant": 2.813, "hse06_gap_between_levels_at_gamma_ev": 5.592, "failures": [], "structure_from_the_learned_potential": {"cubic_cell_side_angstrom": 10.797, "positions_angstrom": {"Al": [[10.325, 9.941, 5.586], [3.334, 4.7, 2.846], [2.943, 9.297, 0.378], [6.849, 2.177, 6.06], [7.658, 3.669, 9.011], [6.062, 3.847, 3.464], [9.112, 5.338, 0.875], [5.024, 2.562, 8.268], [10.736, 2.005, 6.789], [10.65, 3.39, 9.599], [0.908, 3.54, 1.475], [6.395, 6.266, 7.305], [7.774, 2.732, 1.231], [9.436, 8.316, 3.235], [8.676, 7.967, 8.096], [3.548, 0.153, 2.898], [0.88, 1.038, 3.705], [7.427, 9.199, 5.672], [8.898, 8.506, 0.229], [9.078, 4.875, 7.041], [1.368, 1.048, 0.562], [3.233, 6.306, 6.872]], "O": [[2.814, 5.914, 10.733], [1.077, 2.636, 10.708], [4.733, 0.9, 8.592], [0.692, 6.087, 5.409], [2.677, 10.018, 7.763], [0.604, 1.855, 2.181], [8.273, 10.312, 10.638], [7.325, 4.806, 7.411], [0.424, 8.639, 6.459], [8.769, 5.365, 5.141], [9.317, 4.367, 8.798], [8.041, 9.387, 7.316], [6.251, 5.575, 4.052], [5.258, 6.336, 10.396], [0.434, 4.616, 3.118], [8.603, 1.286, 1.921], [8.637, 4.093, 2.063], [1.543, 8.569, 10.397], [6.879, 0.424, 5.519], [4.167, 9.565, 9.972], [7.521, 2.199, 7.692], [10.735, 1.823, 4.907], [4.512, 5.672, 1.896], [7.224, 7.105, 8.705], [1.673, 6.838, 7.748], [9.739, 8.541, 9.349], [5.25, 2.74, 6.542], [9.343, 9.413, 1.844], [5.94, 9.136, 4.664], [2.826, 4.576, 6.618], [4.758, 6.284, 7.598], [2.257, 0.497, 9.81], [7.164, 7.24, 5.919], [2.686, 3.686, 1.633], [5.926, 3.479, 9.439], [2.594, 1.277, 3.854], [4.246, 0.262, 5.669], [0.728, 10.191, 4.347], [9.76, 6.662, 7.336], [6.112, 3.258, 1.739], [2.617, 10.755, 1.417], [0.104, 7.381, 3.271], [10.66, 4.608, 0.353], [1.078, 4.432, 8.717], [10.244, 0.214, 6.952], [7.635, 5.299, 10.622], [1.733, 2.37, 7.026], [10.65, 0.168, 0.228], [9.85, 3.485, 6.36], [3.481, 3.317, 8.849], [7.258, 7.902, 0.384], [7.222, 2.977, 4.52], [3.447, 9.365, 3.622], [2.483, 6.098, 3.456], [8.079, 7.229, 3.337], [4.327, 3.777, 3.92], [3.369, 7.488, 5.575], [8.965, 9.251, 4.732], [5.223, 0.586, 3.253], [9.754, 6.965, 0.628], [10.382, 1.886, 8.62], [8.223, 2.508, 10.328], [3.827, 8.07, 1.352]], "Si": [[3.578, 10.676, 8.977], [4.038, 6.657, 0.646], [9.214, 0.092, 1.043], [7.606, 6.311, 4.558], [0.456, 7.03, 6.688], [5.512, 10.736, 4.707], [6.848, 6.677, 10.286], [0.872, 6.076, 3.767], [2.229, 3.708, 7.878]], "Y": [[0.811, 6.514, 10.035], [4.442, 3.946, 0.117], [8.544, 0.662, 8.724], [3.429, 2.473, 5.45], [9.45, 3.446, 4.132], [0.711, 10.018, 8.884], [2.589, 9.521, 5.607], [4.459, 7.531, 3.667]]}}, "structure_relaxed_by_dft": {"cubic_cell_side_angstrom": 10.781, "positions_angstrom": {"Al": [[10.317, 9.934, 5.567], [3.337, 4.688, 2.843], [2.935, 9.278, 0.379], [6.847, 2.177, 6.052], [7.648, 3.693, 9.024], [6.053, 3.849, 3.459], [9.089, 5.326, 0.871], [5.033, 2.557, 8.25], [10.716, 1.993, 6.786], [10.636, 3.385, 9.584], [0.908, 3.531, 1.469], [6.38, 6.271, 7.297], [7.75, 2.727, 1.243], [9.43, 8.306, 3.232], [8.661, 7.961, 8.075], [3.545, 0.167, 2.888], [0.866, 1.027, 3.692], [7.418, 9.213, 5.663], [8.891, 8.493, 0.233], [9.063, 4.863, 7.034], [1.364, 1.045, 0.55], [3.226, 6.305, 6.868]], "O": [[2.796, 5.89, 10.718], [1.091, 2.633, 10.68], [4.737, 0.894, 8.572], [0.688, 6.054, 5.407], [2.671, 9.993, 7.742], [0.593, 1.848, 2.17], [8.248, 10.295, 10.635], [7.312, 4.813, 7.422], [0.414, 8.619, 6.432], [8.749, 5.348, 5.147], [9.312, 4.367, 8.789], [8.029, 9.387, 7.307], [6.236, 5.573, 4.046], [5.248, 6.332, 10.376], [0.439, 4.592, 3.121], [8.578, 1.285, 1.936], [8.605, 4.1, 2.069], [1.538, 8.552, 10.377], [6.88, 0.426, 5.508], [4.162, 9.538, 9.953], [7.511, 2.206, 7.685], [10.685, 1.781, 4.901], [4.507, 5.659, 1.889], [7.209, 7.114, 8.69], [1.672, 6.835, 7.736], [9.722, 8.529, 9.334], [5.247, 2.74, 6.524], [9.349, 9.399, 1.843], [5.938, 9.125, 4.651], [2.824, 4.576, 6.61], [4.745, 6.297, 7.607], [2.256, 0.492, 9.787], [7.153, 7.235, 5.916], [2.684, 3.666, 1.64], [5.919, 3.471, 9.433], [2.577, 1.28, 3.845], [4.245, 0.268, 5.654], [0.735, 10.162, 4.321], [9.742, 6.651, 7.326], [6.09, 3.252, 1.74], [2.619, 10.75, 1.405], [0.112, 7.369, 3.277], [10.634, 4.587, 0.363], [1.075, 4.429, 8.7], [10.25, 0.199, 6.955], [7.626, 5.287, 10.576], [1.728, 2.361, 7.007], [10.625, 0.176, 0.218], [9.851, 3.482, 6.351], [3.481, 3.301, 8.827], [7.252, 7.884, 0.4], [7.209, 2.977, 4.512], [3.463, 9.362, 3.606], [2.482, 6.083, 3.447], [8.081, 7.213, 3.33], [4.326, 3.77, 3.923], [3.362, 7.473, 5.562], [8.952, 9.248, 4.72], [5.22, 0.607, 3.241], [9.739, 6.948, 0.626], [10.36, 1.885, 8.609], [8.211, 2.508, 10.328], [3.81, 8.052, 1.349]], "Si": [[3.578, 10.652, 8.954], [4.025, 6.64, 0.638], [9.196, 0.097, 1.051], [7.595, 6.306, 4.556], [0.453, 7.015, 6.674], [5.509, 10.724, 4.69], [6.835, 6.674, 10.264], [0.875, 6.056, 3.765], [2.225, 3.699, 7.865]], "Y": [[0.801, 6.503, 10.01], [4.422, 3.917, 0.119], [8.518, 0.661, 8.722], [3.421, 2.471, 5.44], [9.437, 3.436, 4.132], [0.708, 10.004, 8.854], [2.595, 9.507, 5.591], [4.457, 7.514, 3.663]]}}, "run_times": ["melt and quench on the learned potential PET-MAD-S 1.6 (with VASP's single points, to correct its pressure), 6 runs (102 atoms): 3,258 to 7,300 s each on 4 vCPUs (AMD EPYC, Intel Xeon).", "r²SCAN+rVV10 relaxation in VASP, 6 runs (102 atoms): 217 to 448 s each on 16 vCPUs (AMD EPYC, Intel Xeon).", "r²SCAN response to a field in VASP, 4 runs (102 atoms): 599 to 2,600 s each on 16 vCPUs (AMD EPYC, Intel Xeon).", "r²SCAN+rVV10 force constants in VASP, 4 runs (102 atoms): 363 to 792 s each on 16 vCPUs (AMD EPYC, Intel Xeon).", "r²SCAN+rVV10 elastic constants in VASP, 6 runs (102 atoms): 935 to 3,089 s each on 16 vCPUs (AMD EPYC, Intel Xeon).", "HSE06 levels in VASP, 4 runs (102 atoms): 188 to 317 s each on 16 vCPUs (AMD EPYC).", "r²SCAN optical spectrum in VASP, 4 runs (102 atoms): 356 to 811 s each on 16 vCPUs (AMD EPYC, Intel Xeon).", "r²SCAN response to a field in VASP (again, by damped steps, as the Born charges had missed their sum rule) (102 atoms): 2,146 s on 16 vCPUs (AMD EPYC)."]}